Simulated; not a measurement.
{"material": "amorphous SiO₂/largely crystalline HfO₂ with an oxide layer of 75% Eu and 25% Rb", "family": "dipole layers between amorphous silica and largely crystalline hafnia", "design": {"dopant": "Rb", "codopant": "Eu", "share": 75}, "added_cations_1e14_per_cm2": {"Eu": 5.44, "Rb": 1.81}, "method": "Learned potentials made this structure. NEP89 quenched the two films, and PET-MAD relaxed them, and then, with every mass set to 25 u, melted the middle of the stack at 5000 K, held it at 3200 K for 4.5 ps, cooled it to 1400 K in 9 ps and then to 100 K, and relaxed it. r²SCAN in VASP at 420 eV (PAW, Γ point, dipole correction) then relaxed it for up to 12 steps, towards 0.12 eV/Å. Atoms tagged 0 stayed where the potentials put them, and those tagged 2 moved as one body. A threshold shift is the vacuum step of a blank, which is the same stack with a layer of HfO₂, less this stack's. The learned potential is poor for open 4f shells, so it melted Y in place of Eu, and only the DFT relaxation tells the two apart. There Eu is trivalent, with its 4f electrons held in the core, so their levels are left out of the gap. Our DFT code has no PAW file of Eu, Gd or Yb with 4f in the core, so VASP calculated these cells. The undoped ones are our DFT code's.", "check_against_measurements": "This method missed its check: for six elements, differences between mean shifts were 0.32 V off, where 0.25 was allowed and predicting no change gives 0.44. That supports a large change's direction, and not its size. The other quantities are unchecked. No measured shift was compared for Eu. No measured shift was compared for Rb.", "limits": "There is no silicon channel, gate metal or fixed charge, and the layer was put at the interface by hand. The potentials have no explicit long-range electrostatics. PET-MAD's energies favour large dipoles more than r²SCAN's do, so it probably exaggerates differences between layers. The slab's free faces can set its gap. The melt's height is fixed by an assumed volume for each oxide, which the added thickness mostly repeats.", "note": "This is one small glass. Its step scatters from glass to glass by 0.6 to 1.2 V, depending on the layer, so only the mean of many is a prediction. A state's shares are of its weight inside VASP's PAW spheres, and another division would give other shares.", "zero_of_the_shifts": "The blank only adds HfO₂ to HfO₂, which should shift nothing, yet its vacuum step lies 0.26 ± 0.05 V from that of the stack with no layer, for an unknown cause. So the zero of these shifts is unsure by about that much, and those from the blank were mostly more negative than the measured ones.", "threshold_shift_of_all_cells_V": {"mean": -0.809, "standard_error": 0.083, "cells": 127, "mean_from_the_stack_with_no_layer": -0.547}, "r2SCAN": {"vacuum_step_hafnia_less_silica_eV": -0.217, "slab_gap_eV": 3.743, "highest_filled_state_shares": {"O": 0.87, "Si": 0.0, "Hf": 0.11, "Rb": 0.0, "Eu": 0.02}, "lowest_empty_state_shares": {"O": 0.21, "Si": 0.04, "Hf": 0.1, "Rb": 0.01, "Eu": 0.64}, "threshold_shift_V": -0.81, "largest_force_left_eV_per_angstrom": 0.233, "dopants": {"Eu": {"effective_coordination_number": 4.83, "oxygen_bond_angstrom": 2.273, "share_of_its_oxygens_on_Si": 0.62, "share_of_its_oxygens_on_Hf": 0.66}, "Rb": {"effective_coordination_number": 6.35, "oxygen_bond_angstrom": 3.093, "share_of_its_oxygens_on_Si": 0.85, "share_of_its_oxygens_on_Hf": 0.46}}, "Si_O_Si_bridges": 37, "oxygens_on_one_Si": 22, "O_O_bonds": 0}, "structure_from_the_learned_potentials": {"cell_angstrom": [10.5, 10.5, 29.0], "elements": "O Si O Si O O O O O O Si O Si O O O O Si O Si O O O Si O O Si O O O O Si Si Si O O Si O Si O O O O O O O Si Si Si O Si O Si Si O Si O O O O Si O Si Si O O O O O O Si O O Hf O O O O O O O Hf O O Hf O O Hf Hf Hf Hf O O O O O Hf O O O O O Hf O Hf Hf Hf O Hf O Hf Hf O O O Hf O Hf Hf O O O O Hf O O O O O O Hf O O Hf O O Hf O O Hf Hf O O O Rb O Eu Eu Eu O Eu O O O O O O Rb O O Eu Eu", "tags": "100011000101101101011011100110011111000111001110001001111000010000000100112112122211122211122211212112212121122112112112212212222112221121122211111111111111111111", "positions_angstrom": [[0.896, 3.167, 10.099], [8.499, 0.38, 6.244], [6.005, 5.307, 7.836], [9.253, 5.872, 6.779], [5.988, 10.232, 15.31], [7.027, 3.824, 9.617], [2.183, 1.842, 8.024], [8.112, 10.235, 7.687], [0.698, 2.908, 6.104], [6.411, 9.048, 9.333], [9.8, 2.844, 6.951], [9.358, 5.481, 10.292], [1.028, 1.86, 9.144], [5.594, 0.103, 7.217], [3.948, 2.243, 15.929], [0.331, 9.74, 12.336], [1.512, 9.627, 7.693], [7.181, 8.232, 10.517], [10.091, 1.973, 8.288], [9.638, 6.931, 9.596], [4.446, 4.0, 9.706], [7.318, 10.379, 5.232], [6.712, 1.053, 9.477], [3.835, 4.717, 11.044], [7.243, 8.797, 12.062], [7.854, 5.862, 5.946], [1.434, 7.113, 5.929], [2.79, 10.492, 14.036], [2.891, 8.375, 9.638], [1.994, 0.681, 5.664], [9.397, 4.352, 7.317], [3.049, 8.894, 16.963], [0.237, 0.684, 11.644], [1.284, 3.343, 11.702], [3.751, 10.381, 16.976], [6.567, 6.773, 10.622], [5.011, 2.874, 6.029], [5.503, 6.865, 5.728], [4.252, 7.87, 5.736], [8.829, 8.189, 10.252], [6.418, 7.49, 14.751], [0.98, 0.598, 10.147], [9.069, 6.907, 8.042], [4.816, 9.271, 5.02], [2.394, 7.75, 12.144], [0.653, 7.271, 10.046], [9.35, 5.184, 11.908], [2.5, 8.381, 8.085], [2.096, 2.129, 6.42], [8.59, 2.023, 6.221], [2.174, 7.28, 10.65], [5.71, 4.23, 5.448], [5.738, 3.947, 8.712], [7.381, 3.588, 17.69], [0.282, 4.476, 12.286], [6.993, 8.957, 15.214], [2.849, 3.626, 11.79], [1.685, 7.072, 7.549], [0.053, 6.23, 5.811], [9.991, 10.393, 5.938], [1.025, 9.971, 6.163], [8.071, 4.319, 12.341], [6.66, 10.376, 8.399], [6.28, 5.552, 6.235], [3.852, 8.416, 7.203], [5.303, 1.534, 5.147], [3.381, 3.003, 5.994], [5.571, 2.79, 7.573], [1.128, 8.597, 5.334], [1.029, 1.9, 12.419], [5.718, 0.02, 5.594], [2.946, 6.941, 5.244], [5.91, 7.562, 18.438], [7.424, 9.028, 18.695], [6.375, 9.161, 22.16], [9.361, 0.779, 17.702], [9.997, 6.304, 18.541], [6.373, 3.914, 22.161], [6.716, 2.699, 16.492], [8.126, 3.588, 23.972], [8.125, 8.839, 23.973], [4.623, 5.028, 22.455], [1.267, 7.901, 20.348], [1.828, 1.356, 17.86], [2.233, 0.974, 15.618], [9.874, 9.162, 22.156], [1.132, 1.146, 23.92], [8.124, 10.277, 22.446], [9.247, 8.62, 12.896], [2.943, 0.226, 19.222], [10.083, 4.484, 19.358], [9.877, 1.188, 21.965], [4.626, 1.146, 23.919], [2.871, 3.915, 22.162], [10.166, 2.461, 19.397], [1.205, 0.061, 20.226], [4.625, 10.276, 22.447], [3.634, 7.802, 15.954], [1.122, 3.586, 23.98], [7.718, 8.719, 16.692], [7.882, 0.082, 20.243], [6.374, 6.438, 21.97], [2.874, 7.692, 23.551], [8.241, 5.038, 20.312], [2.873, 2.439, 23.547], [2.969, 3.383, 17.423], [9.874, 2.442, 23.548], [1.608, 9.341, 16.334], [9.825, 0.58, 19.679], [1.12, 8.839, 23.974], [1.124, 5.026, 22.454], [9.955, 7.49, 20.06], [3.013, 8.659, 18.56], [2.876, 1.192, 21.959], [7.794, 7.72, 20.155], [5.44, 1.121, 16.619], [4.62, 3.586, 23.975], [6.548, 6.087, 19.796], [0.063, 2.377, 17.187], [9.877, 3.911, 22.16], [8.117, 1.149, 23.917], [1.119, 5.138, 20.402], [1.13, 6.398, 23.923], [1.123, 10.278, 22.446], [10.441, 8.215, 14.472], [2.879, 6.442, 21.967], [2.872, 9.166, 22.165], [9.874, 6.438, 21.97], [8.126, 6.398, 23.925], [6.723, 5.088, 17.837], [6.055, 1.348, 19.858], [6.372, 1.188, 21.961], [4.625, 8.836, 23.973], [6.375, 7.69, 23.552], [0.171, 0.966, 15.554], [6.306, 0.186, 18.218], [9.874, 7.694, 23.549], [4.718, 5.454, 20.294], [9.53, 9.078, 18.769], [6.372, 2.441, 23.545], [8.126, 5.028, 22.452], [4.624, 6.395, 23.929], [3.747, 5.19, 17.456], [4.613, 10.427, 20.327], [4.283, 10.465, 11.434], [9.081, 6.624, 12.641], [8.295, 2.31, 9.98], [9.884, 9.519, 16.314], [2.037, 8.518, 14.074], [1.615, 2.969, 15.865], [6.626, 6.161, 12.609], [1.173, 3.979, 18.076], [8.282, 9.571, 14.406], [9.203, 1.128, 11.543], [2.831, 5.833, 10.418], [4.822, 5.198, 12.199], [4.31, 1.983, 18.684], [8.434, 2.119, 14.11], [8.987, 3.746, 17.396], [7.095, 2.827, 19.098], [2.748, 6.517, 19.733], [5.317, 6.451, 16.667]]}, "structure_after_r2SCAN": {"cell_angstrom": [10.5, 10.5, 29.0], "elements": "O Si O Si O O O O O O Si O Si O O O O Si O Si O O O Si O O Si O O O O Si Si Si O O Si O Si O O O O O O O Si Si Si O Si O Si Si O Si O O O O Si O Si Si O O O O O O Si O O Hf O O O O O O O Hf O O Hf O O Hf Hf Hf Hf O O O O O Hf O O O O O Hf O Hf Hf Hf O Hf O Hf Hf O O O Hf O Hf Hf O O O O Hf O O O O O O Hf O O Hf O O Hf O O Hf Hf O O O Rb O Eu Eu Eu O Eu O O O O O O Rb O O Eu Eu", "tags": "100011000101101101011011100110011111000111001110001001111000010000000100112112122211122211122211212112212121122112112112212212222112221121122211111111111111111111", "positions_angstrom": [[0.804, 3.098, 10.116], [8.499, 0.38, 6.244], [6.005, 5.307, 7.836], [9.253, 5.872, 6.779], [5.697, 10.146, 14.987], [7.012, 3.797, 9.612], [2.183, 1.842, 8.024], [8.112, 10.235, 7.687], [0.698, 2.908, 6.104], [6.388, 9.0, 9.25], [9.8, 2.844, 6.951], [9.413, 5.427, 10.242], [1.007, 1.812, 9.139], [5.594, 0.103, 7.217], [3.64, 2.133, 15.918], [0.364, 9.532, 12.274], [1.512, 9.627, 7.693], [7.083, 8.108, 10.405], [10.091, 1.973, 8.288], [9.634, 6.904, 9.594], [4.407, 3.939, 9.651], [7.318, 10.379, 5.232], [6.747, 1.024, 9.509], [3.736, 4.59, 10.981], [7.044, 8.575, 11.981], [7.854, 5.862, 5.946], [1.434, 7.113, 5.929], [2.546, 10.434, 13.956], [2.901, 8.297, 9.629], [1.994, 0.681, 5.664], [9.397, 4.352, 7.317], [2.729, 8.848, 16.92], [0.166, 0.497, 11.636], [1.217, 3.246, 11.712], [3.485, 10.286, 16.81], [6.492, 6.636, 10.429], [5.011, 2.874, 6.029], [5.503, 6.865, 5.728], [4.252, 7.87, 5.736], [8.762, 8.114, 10.276], [6.112, 7.394, 14.527], [0.907, 0.54, 10.129], [9.069, 6.907, 8.042], [4.816, 9.271, 5.02], [2.507, 7.616, 12.104], [0.63, 7.293, 10.064], [9.365, 5.097, 11.855], [2.5, 8.381, 8.085], [2.096, 2.129, 6.42], [8.59, 2.023, 6.221], [2.17, 7.193, 10.622], [5.71, 4.23, 5.448], [5.738, 3.947, 8.712], [7.028, 3.406, 17.544], [0.328, 4.475, 12.284], [6.69, 8.847, 15.011], [2.801, 3.444, 11.728], [1.685, 7.072, 7.549], [0.053, 6.23, 5.811], [9.991, 10.393, 5.938], [1.025, 9.971, 6.163], [8.19, 4.04, 12.142], [6.66, 10.376, 8.399], [6.28, 5.552, 6.235], [3.852, 8.416, 7.203], [5.303, 1.534, 5.147], [3.381, 3.003, 5.994], [5.571, 2.79, 7.573], [1.128, 8.597, 5.334], [0.824, 1.814, 12.393], [5.718, 0.02, 5.594], [2.946, 6.941, 5.244], [5.478, 7.39, 18.307], [6.959, 8.882, 18.573], [5.94, 8.951, 21.983], [8.982, 0.672, 17.564], [9.612, 6.152, 18.426], [5.937, 3.705, 21.984], [6.389, 2.538, 16.314], [7.69, 3.378, 23.795], [7.689, 8.63, 23.796], [4.187, 4.819, 22.278], [0.812, 7.739, 20.228], [1.48, 1.189, 17.749], [1.925, 0.874, 15.535], [9.438, 8.953, 21.98], [0.696, 0.936, 23.743], [7.688, 10.068, 22.27], [9.106, 8.564, 12.758], [2.498, 0.194, 19.273], [9.671, 4.324, 19.227], [9.441, 0.978, 21.789], [4.19, 0.936, 23.742], [2.436, 3.706, 21.985], [9.807, 2.309, 19.266], [0.712, -0.09, 20.106], [4.19, 10.066, 22.271], [3.313, 7.718, 15.938], [0.687, 3.376, 23.803], [7.26, 8.614, 16.548], [7.432, -0.096, 20.086], [5.939, 6.229, 21.793], [2.438, 7.482, 23.374], [7.809, 4.855, 20.152], [2.438, 2.23, 23.37], [2.616, 3.242, 17.374], [9.439, 2.232, 23.371], [1.31, 9.272, 16.227], [9.359, 0.454, 19.549], [0.684, 8.63, 23.797], [0.688, 4.817, 22.277], [9.508, 7.357, 19.928], [2.586, 8.667, 18.51], [2.441, 0.983, 21.783], [7.361, 7.549, 19.996], [5.149, 0.931, 16.384], [4.184, 3.376, 23.798], [6.126, 5.911, 19.656], [-0.262, 2.234, 17.08], [9.442, 3.702, 21.984], [7.682, 0.94, 23.74], [0.705, 4.938, 20.261], [0.695, 6.189, 23.747], [0.687, 10.069, 22.27], [10.185, 8.075, 14.33], [2.443, 6.232, 21.79], [2.437, 8.957, 21.988], [9.438, 6.228, 21.793], [7.69, 6.188, 23.748], [6.361, 4.897, 17.713], [5.592, 1.215, 19.723], [5.937, 0.979, 21.784], [4.19, 8.626, 23.796], [5.94, 7.48, 23.375], [-0.147, 0.845, 15.434], [5.893, 0.084, 18.048], [9.439, 7.485, 23.372], [4.313, 5.238, 20.136], [9.061, 8.943, 18.633], [5.937, 2.231, 23.368], [7.69, 4.818, 22.275], [4.189, 6.186, 23.752], [3.351, 5.053, 17.327], [4.246, 10.216, 20.174], [4.326, 10.271, 11.648], [8.953, 6.51, 12.562], [8.34, 2.329, 10.179], [9.546, 9.37, 16.24], [1.844, 8.386, 14.006], [1.302, 2.836, 15.781], [6.521, 6.109, 12.507], [0.803, 3.835, 17.965], [8.039, 9.418, 14.269], [9.069, 0.698, 11.61], [2.71, 5.696, 10.359], [4.713, 5.063, 12.143], [3.812, 1.916, 18.799], [8.15, 1.935, 14.058], [8.636, 3.585, 17.268], [6.716, 2.611, 18.925], [2.325, 6.36, 19.522], [4.977, 6.27, 16.479]]}, "run_times": ["melt and quench of 2 cells with the learned potential PET-MAD, 64 runs (162 atoms): 2,958 to 5,435 s each on 4 vCPUs (AMD EPYC, Intel Xeon).", "r²SCAN relaxation in VASP, 127 runs (162 atoms): 1,085 to 6,194 s each on 16 vCPUs (AMD EPYC, Intel Xeon).", "HSE06 single point in VASP, 4 runs (162 atoms): 1,265 to 1,934 s each on 16 vCPUs (AMD EPYC, Intel Xeon)."]}